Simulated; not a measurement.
{"title": "SOCl₂ breaking its S–Cl bond, on bare AlN(10-10)", "sort": "an etchant's dissociation", "process": "chemical etching, by neutral molecules or atoms in a vacuum, with no ions, light or solvent", "equation": "the surface + SOCl₂(g) → Cl (on 1 Al) + SOCl (on 1 Al and 1 N), with the surface's Al86–N91 formed, and Al86–N92 parted", "notation": "A star marks an atom that is bound to the rest of the solid, a dot a dangling bond, and (g) one molecule or atom in the gas.", "surface": "bare AlN(10-10).", "molecules": ["SOCl₂, thionyl chloride"], "series": [{"series": "A molecule breaks one of its bonds on a bare surface (the surface: bare AlN(10-10))", "what_changes": "the etchant", "here": "SOCl₂"}, {"series": "A molecule breaks one of its bonds on a bare surface (the etchant: SOCl₂)", "what_changes": "the surface and its site", "here": "bare AlN(10-10)"}], "method": {"slab": "The slab was cut from the bulk crystal, with 4 bilayers and a bare, relaxed back. The lowest 2 are held. For this record DFT relaxed all but the 48 held atoms of the slab's 96 (Al₄₈N₄₈), in a periodic cell of 10.56 by 9.95 Å at 118° (0.93 nm²) that is 27.5 Å high. The cell's sides and the held atoms' places were set beforehand, with our DFT code, another plane-wave PAW code.", "dft": "Plane-wave PAW DFT in VASP 6.6.1, with a cutoff of 500 eV, the Γ point alone, Gaussian smearing of 0.01 eV and a dipole correction. Each gas is one molecule in a box, at the same cutoff. The PAW datasets are VASP's Al, Cl_h, N_GW_new, O_GW_new and S_h, whose projectors are applied in real space on slabs. Structures were converged on r²SCAN+rVV10's own forces, to 0.03 eV/Å unless a doubt says otherwise, by our optimiser, in which a learned potential only chooses the next point. Each energy is then a single point from a fresh start, with its total moment held at a whole number. Where a closed shell on a slab had orbitals that polarise easily, or a narrow gap, a start with opposed moments was tried too, and a triplet if that won, if the gap was narrow or, in r²SCAN+rVV10, if one atom had filled and empty levels close together. A molecule with a small gap was tried at other total moments. Other methods began from r²SCAN+rVV10's moments, and on a slab kept an open shell's total. The lowest state is given, and that search can miss a lower one. The values in HSE06-D3(BJ), rev-vdW-DF2 and RPBE are such single points on r²SCAN+rVV10's structures, and not those methods' own minima or saddles. RPBE has no dispersion term, so can put a state that dispersion binds, as it does a large adsorbed molecule, far too high. Short launches in RPBE start each run, seed its spins, and print the charges of r²SCAN+rVV10's orbitals, which they then hold still. Their energies and forces, of which VASP can warn, aren't used. HSE06's exact exchange is on VASP's coarser grid (PRECFOCK = Fast), which by an estimate puts about 1% of such cases off by 0.02 to 0.05 eV, or over 10% of a small value.", "search": "Paths were searched with the potential PET-MAD (PET-MAD-S 1.6, learned from r²SCAN without spin), with D3(BJ) added. From 3 choices of reacting atoms it relaxed 80 poses with the bonds half made, tried to climb from 16 of them to saddles, and drove the bonds from 10 other starts, and found 10 paths, repeats included. One of the lowest paths was then tried in DFT. A lower path, or another reaction altogether, may exist. Any barrier between the gas and the path's start wasn't searched for in DFT. Beside those counts, a second search from 38 new starts, with another learned potential, offered DFT no further path. The lowest product was sought from poses of the whole gas, and then by 201 relaxations in another learned potential, with the fragments set down at random sites or as in like cases' products. DFT relaxed 3 of the forms that those searches gave. The times that are listed leave out those searches' runs on the potentials.", "zero_point_terms": "They are harmonic, from the vibrations of 12 atoms at and around the reacting bonds, with all the others held. DFT's are from central differences of 0.03 Å, which soften the turning of an X–H, so that a free H₂'s or HF's reads up to about 200i cm⁻¹. "}, "known_errors": ["This sort of step hasn't been checked against measurements. Where 17 saddles from the same search were set against experiments, mostly for small molecules on silicon and metals, r²SCAN+rVV10's energy from the gas was off by 0.38 eV on average (70% of their mean size), and too low in 16. These checks, and any counts of repeated searches, are from calculations in our DFT code, another code. The quickest 26 of 28 steps that were searched afresh in both codes had the same sort of outcome, though in one a search found only a part of the path. Their r²SCAN+rVV10 barriers and other energies differed by a mean 0.018 eV (under 2%), and by at most 0.05 eV but for two reaction energies (0.13 and 0.28 eV), whose searches probably found different products. The other 2 weren't compared.", "In a random 44 steps with a whole barrier, a harder search from another seed moved that by a mean 0.04 eV (3%), and lowered no highest saddle by over 0.05 eV, but in two it found only a barrier 0.3 or 0.5 eV (5 or 48%) higher. Of eight with a partial or stray path, it lowered one by 1.05 eV (75% of those barriers' mean). Of 11 with no barrier, it gave a saddle in one. ", "Energies are electronic ones, extrapolated to no smearing, with no zero-point, thermal or entropy terms and no spin–orbit coupling. They hold for this slab and coverage, and the slab's size wasn't varied for this case."], "doubts": ["Some of these results are doubtful; see the notes after them."], "reacting_bonds": {"mechanism_searched": "One S–Cl bond parts. The halves were drawn towards open atoms of the surface, but are free to end anywhere, or to part further.", "site_and_mechanism": "with Cl drawn to Al and S to N", "bonds_to_break": ["Cl99–S97"], "pairs_that_the_search_drew_together": ["Al85–Cl99", "N92–S97"]}, "outcome": "No barrier was found along this path. DFT followed it downhill to the reacted state. It starts 0.47 eV below the reactants apart, with the gas's nearest atom 3.4 Å from one of the surface's. Off the path, one of the potential's adsorbed complexes fell in DFT to 2 Cl (each on 1 Al) + SO (on 1 N), for a lower reaction energy, of -5.10 eV in r²SCAN+rVV10, which includes any change in the surface's own bonds.", "values": [{"quantity": "barrier from the path's start to its end", "definition": "No saddle was found, in r²SCAN+rVV10. The other methods didn't test that.", "eV": {"r²SCAN+rVV10": 0.0}}, {"quantity": "reaction energy", "definition": "The energy of the path's end less that of the reactants apart. It's negative where the step releases energy. The product is the minimum in which this path ends, and may not be the lowest.", "eV": {"r²SCAN+rVV10": -4.97, "HSE06-D3(BJ)": -5.2, "rev-vdW-DF2": -4.51, "RPBE": -3.43}, "agreement": "The slab's 3 methods with dispersion agree on the sign, and span 0.69 eV, or 14% of r²SCAN+rVV10's value. RPBE, without dispersion, has the same sign as r²SCAN+rVV10.", "zero_point_term_to_add_eV": {"r²SCAN+rVV10": 0.03}}], "notes": ["A separate search over sites and conformers found no product of this equation alone that lies more than 0.05 eV below this path's."], "states": {"about": "All of these are r²SCAN+rVV10's, unless a key names another method. An atom's number is its place in the cell, and a bonded neighbour is any atom within about 1.3 times the sum of the covalent radii, which at a saddle can be a mere contact. Energies count from the surface before the step, with any arriving gas far away. A slab's gap and edges are those of the whole thin slab at its k-points, surface states and underside included, so they aren't the material's own. Where a molecule has no bound empty level, its LUMO is a state of its box. The dipole is the whole cell's, and is positive where its positive end is on top. Bader's charges are from VASP's smooth valence density, in basins that critic2 found, and in tests lay up to 0.23 e from those of our DFT code (about 6% of Si's, and 10% of H's). ", "in_order": [{"state": "the surface before the step", "is": "a minimum", "bonded_neighbours_Å": {"Al85": "N91 1.76, N79 1.83, N81 1.83", "N92": "Al86 1.76, Al75 1.82, Al73 1.82"}, "bader_charges_e": {"Al85": 2.33, "N92": -2.32}, "gap_eV": {"r²SCAN+rVV10": 3.12, "HSE06-D3(BJ)": 3.89}, "band_edges_from_the_vacuum_eV": {"r²SCAN+rVV10": {"highest_filled": -5.84, "lowest_empty": -2.73}, "HSE06-D3(BJ)": {"highest_filled": -6.34, "lowest_empty": -2.45}}, "dipole_e_Å": -0.01}, {"state": "the arriving gas", "is": "a molecule of SOCl₂", "lengths_Å": {"Cl99–S97": 2.09}, "bonded_neighbours_Å": {"S97": "O98 1.43, Cl100 2.09, Cl99 2.09", "Cl99": "S97 2.09"}, "bader_charges_e": {"S97": 1.7, "Cl99": -0.27}, "homo_lumo_gap_eV": {"r²SCAN+rVV10": 4.42, "HSE06-D3(BJ)": 5.37}}, {"state": "the path's start", "is": "no minimum, but the point from which DFT's free relaxation began, as the potential's search placed it", "energy_eV": -0.47, "lengths_Å": {"Cl99–S97": 2.14, "Al85–Cl99": 3.68, "N92–S97": 3.4}}, {"state": "the path's end", "is": "a minimum", "energy_eV": -4.97, "lengths_Å": {"Cl99–S97": 3.3, "Al85–Cl99": 2.14, "N92–S97": 1.56}, "bonded_neighbours_Å": {"Al85": "N91 1.89, N79 1.92, N81 1.93, Cl99 2.14", "N92": "S97 1.56, Al75 1.90, Al73 1.92", "S97": "N92 1.56, O98 1.56, Cl100 2.11, Al86 2.89", "Cl99": "Al85 2.14"}, "bader_charges_e": {"Al85": 2.41, "N92": -1.93, "S97": 1.9, "Cl99": -0.82, "sum over the atoms from the gas": -0.61}, "gap_eV": {"r²SCAN+rVV10": 3.12, "HSE06-D3(BJ)": 3.88}, "dipole_e_Å": -0.45, "other_bonds_since_the_reactants": "Al86–N91, Al86–S97 and Al86–O98 formed, and Al86–N92 parted"}]}, "structures": {"about": "Positions in Å of the reacting groups and the atoms that hold them, with the vacuum along +z. The minima and saddles are r²SCAN+rVV10's. The slab is periodic in its plane, so two bonded atoms may be printed a cell apart.", "the path's start": "Al73 -2.34 4.38 14.10; Al75 0.40 5.84 14.11; N79 -3.22 6.05 14.03; N81 -0.50 7.51 14.02; Al85 -2.21 7.44 14.69; Al86 -4.55 11.82 14.66; N91 -3.04 8.99 14.86; N92 -0.69 4.59 14.90; S97 -1.01 5.04 18.25; O98 0.38 4.69 18.34; Cl99 -1.13 7.18 18.19; Cl100 -1.83 4.82 20.17", "the path's end": "Al73 -2.39 4.43 14.06; Al75 0.40 5.90 14.08; N79 -3.23 6.13 14.00; N81 -0.58 7.54 14.06; Al85 -2.30 7.53 14.94; Al86 -4.07 10.90 14.93; N91 -3.16 9.21 14.75; N92 -0.75 4.69 15.00; S97 -0.75 4.15 16.46; O98 0.09 2.83 16.48; Cl99 -2.37 6.98 17.01; Cl100 0.59 5.32 17.61"}, "notes_on_the_results": {"doubts": ["The path's own product is bonded to its own periodic image, in a chain along the surface. "]}, "run_times": ["search for the step's paths with the learned potential PET-MAD and D3(BJ) (100 atoms): 656 s on 16 vCPUs (AMD EPYC).", "starts for a second search with the learned potential PET-MAD and D3(BJ) (100 atoms): 306 s on 8 vCPUs (AMD EPYC).", "searches for saddles and their ends with a learned potential, and not DFT (100 atoms): 24 s on one shared H100.", "r²SCAN+rVV10 relaxation in VASP, with the learned potential PET-MAD choosing the steps, 5 runs (96 to 100 atoms): 141 to 1,203 s each on 32 vCPUs (AMD EPYC, Intel Xeon).", "r²SCAN+rVV10 single point in VASP, after a rough start in RPBE, 7 runs (96 to 100 atoms): 153 to 246 s each on 32 vCPUs (AMD EPYC, Intel Xeon).", "r²SCAN+rVV10 relaxation of a molecule in VASP, with the learned potential PET-MAD choosing the steps (4 atoms): 264 s on 8 vCPUs (Intel Xeon).", "r²SCAN+rVV10 single point of a molecule in VASP, after a rough start in RPBE (4 atoms): 111 s on 8 vCPUs (AMD EPYC).", "r²SCAN+rVV10 search for saddles and their ends in VASP, with the learned potential PET-MAD choosing the steps (100 atoms): 1,576 s on 32 vCPUs (AMD EPYC).", "rev-vdW-DF2 single point of a molecule in VASP, after a rough start in RPBE (4 atoms): 52 s on 8 vCPUs (AMD EPYC).", "RPBE single point of a molecule in VASP, after a rough start in RPBE (4 atoms): 28 s on 8 vCPUs (AMD EPYC).", "HSE06-D3(BJ) single point of a molecule in VASP, after a rough start in RPBE (4 atoms): 40 s on 8 vCPUs (AMD EPYC).", "rev-vdW-DF2 single point in VASP, after a rough start in RPBE, 2 runs (96 to 100 atoms): 111 to 120 s each on 16 vCPUs (AMD EPYC, Intel Xeon).", "RPBE single point in VASP, after a rough start in RPBE, 2 runs (96 to 100 atoms): 99 s each on 16 vCPUs (Intel Xeon).", "HSE06-D3(BJ) single point in VASP, after a rough start in RPBE, 2 runs (96 to 100 atoms): 364 to 619 s each on 32 vCPUs (AMD EPYC).", "r²SCAN+rVV10 force constants by finite differences in VASP, 2 runs (96 to 100 atoms): 2,224 to 2,804 s each on 32 vCPUs (AMD EPYC).", "r²SCAN+rVV10 force constants by finite differences in VASP (4 atoms): 886 s on 8 vCPUs (AMD EPYC)."]}